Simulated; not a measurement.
{"formula": "Pt3SnBi5", "space_group": "P2/m", "property": "plasma frequency and Fermi velocity", "method": {"name": "r²SCAN+rVV10", "program": "The DFT code and BoltzTraP2 26.3.1", "known_error": "In our tests on 28 metals, its plasma frequencies missed the measured ones by 13% in the median and were mostly too high, most of all in the magnets Fe and FeSn, at 1.7 and 2.6 times the measured."}, "notes": ["BoltzTraP2 interpolated the bands from 2448 irreducible k-points. The sums over the Fermi surface are at 300 K, without spin–orbit coupling. The plasma frequency is Drude's, unscreened. All electrons are taken to have one mean free path λ, which isn't calculated. Correlations that make electrons heavier are left out."], "values": {"plasma_frequency_eV": 4.0, "rms_fermi_velocity_1e5_m_per_s": 7.12, "resistivity_times_mean_free_path_1e-16_ohm_m2": 23.3, "lowest_plasma_frequency_eV": 3.24, "highest_plasma_frequency_eV": 4.74, "resistivity_times_mean_free_path_along_best_axis_1e-16_ohm_m2": 16.6, "resistivity_times_mean_free_path_along_worst_axis_1e-16_ohm_m2": 33.9}, "structure": {"cell": {"a": 6.794, "b": 4.082, "c": 16.766, "beta": 90.36}, "sites": [["Pt", "1a", 0, 0, 0], ["Pt", "1h", 0.5, 0.5, 0.5], ["Pt", "2m", 0.0055, 0, 0.6668], ["Pt", "2n", 0.4932, 0.5, 0.829], ["Sn", "2m", 0.3563, 0, 0.7386], ["Bi", "2m", 0.3653, 0, 0.0723], ["Bi", "2m", 0.3703, 0, 0.4007], ["Bi", "2n", 0.1339, 0.5, 0.903], ["Bi", "2n", 0.1398, 0.5, 0.5712], ["Bi", "2n", 0.1415, 0.5, 0.24]], "relaxed_in": "r²SCAN+rVV10", "starting_structure": "a calculated one from the Alexandria database"}, "ground_state": {"method": "r²SCAN+rVV10", "program": "dft", "energy_above_hull_meV_per_atom": 16, "magnetic_order": "none"}, "notes_on_the_results": {"notes": ["The plasma frequency is 4.74 eV along b, 3.87 at 11° from c and 3.24 at 11° from the normal to the bc plane, with a root mean square of 4.00. On their own k-mesh, these sums have 0.31 states per eV and atom at the Fermi level.", "The resistivity times λ is 16.6 × 10⁻¹⁶ Ω m² along b, 25.6 at 10° from c and 33.9 at 10° from the normal to the bc plane, with a harmonic mean of 23.3."]}, "run_times": {"this_property": ["r²SCAN+rVV10 single point with band energies, 13 runs (18 atoms, 96 k-points): from 32 s (bands at 50 k-points) to 94 s (bands at 612 k-points) on 16 vCPUs, summing to 16 min.", "BoltzTraP2, band interpolation and Boltzmann transport, 5 runs (18 atoms): from 3 s (11 bands, 50 irreducible k-points) to 31 s (12 bands, 2,448 irreducible k-points) on 4 vCPUs (AMD EPYC), summing to 50 s.", "Together these used 4.3 vCPU-hours."]}}